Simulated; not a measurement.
{"formula": "YRhGa3", "space_group": "Pm-3m", "property": "relaxed structure and formation energy", "method": {"name": "r²SCAN", "program": "dft", "known_error": "On alloys and other crystals with few anions or none in our tests, it missed measured formation enthalpies by 0.05 eV per atom and volumes by 1.5% on average. Its competing phases and elements may have used any of our builds. Put on one zero, their energies agreed within 0.13 meV per atom in nine of ten, but about one magnetic run in fifty ended in another state."}, "notes": ["A learned potential took the relaxation's first steps, and DFT finished it. No distortion of lower symmetry was looked for, except any that an order of spins or orbitals brings, so the crystal may be unstable against one.", "The hull is built from a list of measured and predicted phases of these elements, in the same method. Most of those were relaxed by a learned potential and then loosely by DFT, which in a few left the potential's cell as it was.", "In our tests the cohesive energies of 22 transition metals missed by 0.4 eV per atom on average, and a compound carries its elements' errors in proportion.", "The states at the Fermi level are averaged over about 0.1 eV.", "A label such as Ga1 counts that element's sites, in the structure's order.", "The formation energy is relative to hcp Y (ferromagnetic in r²SCAN, unlike the real metal; the moments lower that metal by about 40 meV per Y atom), fcc Rh and α-Ga.", "Our list of phases has no other structure of this formula, so none was compared."], "structure": {"cell": {"a": 6.39}, "sites": [["Y", "3c", 0, 0.5, 0.5], ["Rh", "3d", 0.5, 0, 0], ["Ga", "1b", 0.5, 0.5, 0.5], ["Ga", "8g", 0.2095, 0.2095, 0.2095]], "relaxed_in": "r²SCAN", "before_relaxation": {"source": "a guess, made by putting other elements into a known structure and scaling its cell", "space_group": "Pm-3m", "cell": {"a": 6.449}, "sites": [["Y", "3c", 0, 0.5, 0.5], ["Rh", "3d", 0.5, 0, 0], ["Ga", "1b", 0.5, 0.5, 0.5], ["Ga", "8g", 0.2116, 0.2116, 0.2116]]}}, "values": {"formation_energy_eV_per_atom": -0.762, "energy_above_hull_meV_per_atom": 42, "cohesive_energy_eV_per_atom": 4.38, "band_gap_eV": 0.0, "states_at_fermi_level_per_eV_per_atom": 0.44, "unenhanced_sommerfeld_coefficient_mJ_per_K2_per_mol_of_atoms": 1.03, "density_g_per_cm3": 7.66, "volume_Å3_per_atom": 17.39, "magnetic_order": "none", "dimensions_of_bonding": 3, "is_polar": false, "nearest_neighbours_Å": {"Rh–Ga": 2.65, "Y–Ga": 2.95}, "neighbours": {"Y": "10 Ga (8 at 2.95 and 2 at 3.19 Å) and 4 Rh at 3.19 Å", "Rh": "8 Ga at 2.65 Å and 4 Y at 3.19 Å [cuboctahedron]", "Ga1": "6 Y at 3.19 Å and 8 Ga at 3.21 Å", "Ga2": "3 Rh at 2.65 Å, 4 Ga (3 at 2.68 and 1 at 3.21 Å) and 3 Y at 2.95 Å"}, "lowest_mixture_of_other_formulas": [{"formula": "Y2Rh3Ga9", "space_group": "Cmcm", "share_of_atoms": 0.467, "formation_energy_eV_per_atom": -0.766, "structure_is_from": "the Materials Project"}, {"formula": "Y2Rh3Ga5", "space_group": "Ibam", "share_of_atoms": 0.333, "formation_energy_eV_per_atom": -0.876, "structure_is_from": "OQMD"}, {"formula": "YGa2", "space_group": "P6/mmm", "share_of_atoms": 0.2, "formation_energy_eV_per_atom": -0.773, "structure_is_from": "the Materials Project"}], "energy_above_that_mixture_meV_per_atom": 42}, "notes_on_the_results": {"notes": ["No lower state came from starting with parallel or opposed spins."]}, "run_times": {"relaxation_and_ground_state": ["The learned potential PET-MAD, first guess at the structure, which DFT may not use (15 atoms): 10 s on 4 vCPUs (AMD EPYC).", "r²SCAN single point, 7 runs (15 atoms): from 8 s (128 k-points, light settings) to 24 s (128 k-points, spin-polarised, light settings) on 4 vCPUs (Intel Xeon), summing to 1.9 min.", "r²SCAN single point, 2 runs (30 atoms, spin-polarised, light settings): 14 s (4×4×4 k-mesh) and 33 s (64 k-points) on 16 vCPUs.", "r²SCAN relaxation (15 atoms, 128 k-points, 4 steps): 24 s on 4 vCPUs (Intel Xeon).", "r²SCAN single point with band energies (15 atoms, 256 k-points, bands at 44 k-points): 6 s on 16 vCPUs (AMD EPYC).", "Together these used 24 vCPU-minutes."]}}